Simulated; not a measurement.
{"formula": "NaPb3", "space_group": "Pm-3m", "property": "plasma frequency and Fermi velocity", "method": {"name": "r²SCAN", "program": "The DFT code and BoltzTraP2 26.3.1", "known_error": "In our tests on 28 metals, its plasma frequencies missed the measured ones by 13% in the median and were mostly too high, most of all in the magnets Fe and FeSn, at 1.7 and 2.6 times the measured."}, "notes": ["BoltzTraP2 interpolated the bands from 440 irreducible k-points. The sums over the Fermi surface are at 300 K, without spin–orbit coupling. The plasma frequency is Drude's, unscreened. All electrons are taken to have one mean free path λ, which isn't calculated. Correlations that make electrons heavier are left out."], "structure": {"cell": {"a": 4.895}, "sites": [["Na", "1a", 0, 0, 0], ["Pb", "3c", 0, 0.5, 0.5]], "relaxed_in": "r²SCAN", "starting_structure": "a measured one from the Crystallography Open Database"}, "values": {"plasma_frequency_eV": 7.16, "rms_fermi_velocity_1e5_m_per_s": 10.1, "resistivity_times_mean_free_path_1e-16_ohm_m2": 10.5}, "ground_state": {"method": "r²SCAN", "program": "dft", "energy_above_hull_meV_per_atom": 0, "magnetic_order": "none"}, "notes_on_the_results": {"notes": ["On their own k-mesh, these sums have 0.56 states per eV and atom at the Fermi level.", "The remaining notes are on the crystal's structure and ground state.", "An estimate puts this formula's other structure higher. It rests on a stored DFT result in the DFT code's r²SCAN."]}, "run_times": {"this_property": ["r²SCAN single point with band energies, 7 runs (4 atoms, 500 k-points): from 6 s (bands at 40 k-points) to 19 s (bands at 440 k-points) on 4 vCPUs (AMD EPYC), summing to 77 s.", "BoltzTraP2, band interpolation and Boltzmann transport, 4 runs (4 atoms, 3 bands): from 7 s (85 irreducible k-points) to 9 s (440 irreducible k-points) on 4 vCPUs (AMD EPYC), summing to 31 s.", "Together these used 7.2 vCPU-minutes."]}}